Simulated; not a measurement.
{"material": "amorphous Ti₀.₇Si₀.₃O₁.₂₂N₀.₅₂ on 4H-SiC", "family": "amorphous insulators on GaN and silicon carbide", "design": {"channel": "4H-SiC", "host": "Ti", "guest": "Si", "share": 0.3, "nitrogen": 0.3}, "what": "one periodic stack of amorphous Ti₀.₇Si₀.₃O₁.₂₂N₀.₅₂ and 4H-SiC(0001), with two interfaces", "formula": "Ti28C120H24N24O56Si132", "method": "Quenched from the melt with the learned potential PET-MAD, and partly relaxed in r²SCAN with the channel's inner planes held. The barriers use this stack's line-up, HSE06 edges for the channel, and dielectric-dependent PBE0 edges for the vibrating glass. The channel is two mirrored halves, whose backs are capped with hydrogen and face each other across a gap.", "check_against_measurements": {"summary": "Barriers for holes were compared with 18 photoemission values from three groups, mostly of simple oxides on GaN. A change of insulator within one group's values was 0.63 eV off, against 1.03 eV for predicting no change, but among the metal oxides alone it was hardly better than predicting no change. Barriers for electrons failed the same check (1.6 eV off, no better than no change), and oxynitrides, the interface's own dipole and the other properties are unchecked.", "properties": {"barrier for holes": {"bar": "missed, with an error in a change of 0.63 eV, where 0.5 was allowed and predicting no change gives 1.03", "least_change_taken_as_resolved": "0.65 eV"}}, "failed": {"barrier for electrons": "an error in a change of 1.63 eV, against a bar of 0.50 and 1.60 for predicting no change"}}, "known_limit": "Against 12 measured cases on GaN and SiC, ten of this method's conduction edges were within about 0.8 eV, as often high as low. MgO's was about 3 eV too low, and that of an oxide of Al and Ti 1.5 eV too high. So a change in the barrier for electrons between insulators was no better than predicting none.", "caveats": ["By our own rule, a cell is partly crystallised if its cations' strongest Bragg peak is over half a perfect crystal's. Glassy ones have 0.15 to 0.4 of it, and some lie between.", "The hybrid's gaps of these glasses can miss those of real films by about 2 eV either way. Silica's is 9.9 eV against a measured 8.9 (Afanas'ev and Stesmans, 2000), and MgO's barriers on GaN are 2.3 eV for holes and 0.1 for electrons, against a measured 1.2 and 2.8 (Supardan and colleagues, 2019)."], "quench_ps": 13.8, "partly_crystallised": false, "strongest_bragg_peak_of_the_cations": 0.322, "barriers_ev": {"electrons": -0.299, "holes": 1.074}, "r2scan_gap_at_one_k_point_ev": 1.484, "largest_force_left_ev_angstrom": 0.171, "structure_from_learned_potential": {"lattice_angstrom": [[9.228, 5.328, 0.0], [-9.228, 5.328, 0.0], [0.0, 0.0, 46.073]], "sites_fractional": [["Si", 0.0005, 0.5119, 0.5956], ["Si", 0.1702, 0.8383, 0.5945], ["Si", 0.9999, 0.0074, 0.5958], ["Si", 0.1741, 0.3379, 0.5948], ["Si", 0.337, 0.668, 0.5966], ["Si", 0.3374, 0.1672, 0.5947], ["Si", 0.5045, 0.5033, 0.5959], ["Si", 0.6679, 0.8379, 0.5946], ["Si", 0.4999, 0.9987, 0.596], ["Si", 0.6686, 0.3325, 0.5942], ["Si", 0.8348, 0.6687, 0.5942], ["Si", 0.8341, 0.1674, 0.5937], ["C", 0.1713, 0.6709, 0.5818], ["C", 0.3371, 0.0024, 0.5805], ["C", 0.1698, 0.1682, 0.5812], ["C", 0.3383, 0.5042, 0.5812], ["C", 0.5005, 0.8345, 0.5814], ["C", 0.5023, 0.3355, 0.5817], ["C", 0.6687, 0.6705, 0.5815], ["C", 0.8341, 0.0018, 0.5802], ["C", 0.6662, 0.1656, 0.5811], ["C", 0.832, 0.5012, 0.5804], ["C", 0.0016, 0.8375, 0.5821], ["C", 0.0031, 0.3396, 0.5831], ["Si", 0.1679, 0.6673, 0.5406], ["Si", 0.3342, 0.0004, 0.54], ["Si", 0.1672, 0.1666, 0.5404], ["Si", 0.3345, 0.501, 0.5404], ["Si", 0.4997, 0.8334, 0.5404], ["Si", 0.5001, 0.3338, 0.5404], ["Si", 0.6667, 0.6673, 0.5404], ["Si", 0.8334, 0.9999, 0.5399], ["Si", 0.6659, 0.1659, 0.5401], ["Si", 0.833, 0.5, 0.5399], ["Si", 0.0003, 0.8344, 0.5406], ["Si", 0.0008, 0.3349, 0.5409], ["C", 0.1667, 0.5, 0.5266], ["C", 0.3333, 0.8333, 0.5266], ["C", 0.1667, 1.0, 0.5266], ["C", 0.3333, 0.3333, 0.5266], ["C", 0.5, 0.6667, 0.5266], ["C", 0.5, 0.1667, 0.5266], ["C", 0.6667, 0.5, 0.5266], ["C", 0.8333, 0.8333, 0.5266], ["C", 0.6667, 1.0, 0.5266], ["C", 0.8333, 0.3333, 0.5266], ["C", 0.0, 0.6667, 0.5266], ["C", 0.0, 0.1667, 0.5266], ["Si", 0.1667, 0.5, 0.4855], ["Si", 0.3333, 0.8333, 0.4855], ["Si", 0.1667, 1.0, 0.4855], ["Si", 0.3333, 0.3333, 0.4855], ["Si", 0.5, 0.6667, 0.4855], ["Si", 0.5, 0.1667, 0.4855], ["Si", 0.6667, 0.5, 0.4855], ["Si", 0.8333, 0.8333, 0.4855], ["Si", 0.6667, 1.0, 0.4855], ["Si", 0.8333, 0.3333, 0.4855], ["Si", 0.0, 0.6667, 0.4855], ["Si", 0.0, 0.1667, 0.4855], ["C", 0.1667, 0.6667, 0.4718], ["C", 0.3333, 0.0, 0.4718], ["C", 0.1667, 0.1667, 0.4718], ["C", 0.3333, 0.5, 0.4718], ["C", 0.5, 0.8333, 0.4718], ["C", 0.5, 0.3333, 0.4718], ["C", 0.6667, 0.6667, 0.4718], ["C", 0.8333, 0.0, 0.4718], ["C", 0.6667, 0.1667, 0.4718], ["C", 0.8333, 0.5, 0.4718], ["C", 0.0, 0.8333, 0.4718], ["C", 0.0, 0.3333, 0.4718], ["Si", 0.1667, 0.6667, 0.4308], ["Si", 0.3333, 0.0, 0.4308], ["Si", 0.1667, 0.1667, 0.4308], ["Si", 0.3333, 0.5, 0.4308], ["Si", 0.5, 0.8333, 0.4308], ["Si", 0.5, 0.3333, 0.4308], ["Si", 0.6667, 0.6667, 0.4308], ["Si", 0.8333, 0.0, 0.4308], ["Si", 0.6667, 0.1667, 0.4308], ["Si", 0.8333, 0.5, 0.4308], ["Si", 0.0, 0.8333, 0.4308], ["Si", 0.0, 0.3333, 0.4308], ["C", 1.0, 0.5, 0.4173], ["C", 0.1667, 0.8333, 0.4173], ["C", 0.0, 0.0, 0.4173], ["C", 0.1667, 0.3333, 0.4173], ["C", 0.3333, 0.6667, 0.4173], ["C", 0.3333, 0.1667, 0.4173], ["C", 0.5, 0.5, 0.4173], ["C", 0.6667, 0.8333, 0.4173], ["C", 0.5, 1.0, 0.4173], ["C", 0.6667, 0.3333, 0.4173], ["C", 0.8333, 0.6667, 0.4173], ["C", 0.8333, 0.1667, 0.4173], ["Si", 1.0, 0.5, 0.3762], ["Si", 0.1667, 0.8333, 0.3762], ["Si", 0.0, 0.0, 0.3762], ["Si", 0.1667, 0.3333, 0.3762], ["Si", 0.3333, 0.6667, 0.3762], ["Si", 0.3333, 0.1667, 0.3762], ["Si", 0.5, 0.5, 0.3762], ["Si", 0.6667, 0.8333, 0.3762], ["Si", 0.5, 1.0, 0.3762], ["Si", 0.6667, 0.3333, 0.3762], ["Si", 0.8333, 0.6667, 0.3762], ["Si", 0.8333, 0.1667, 0.3762], ["C", 0.1667, 0.6667, 0.3625], ["C", 0.3333, 0.0, 0.3625], ["C", 0.1667, 0.1667, 0.3625], ["C", 0.3333, 0.5, 0.3625], ["C", 0.5, 0.8333, 0.3625], ["C", 0.5, 0.3333, 0.3625], ["C", 0.6667, 0.6667, 0.3625], ["C", 0.8333, 0.0, 0.3625], ["C", 0.6667, 0.1667, 0.3625], ["C", 0.8333, 0.5, 0.3625], ["C", 0.0, 0.8333, 0.3625], ["C", 0.0, 0.3333, 0.3625], ["H", 0.1667, 0.6667, 0.3393], ["H", 0.3333, 0.0, 0.3393], ["H", 0.1667, 0.1667, 0.3393], ["H", 0.3333, 0.5, 0.3393], ["H", 0.5, 0.8333, 0.3393], ["H", 0.5, 0.3333, 0.3393], ["H", 0.6667, 0.6667, 0.3393], ["H", 0.8333, 0.0, 0.3393], ["H", 0.6667, 0.1667, 0.3393], ["H", 0.8333, 0.5, 0.3393], ["H", 0.0, 0.8333, 0.3393], ["H", 0.0, 0.3333, 0.3393], ["Si", 0.0008, 0.5035, 0.0005], ["Si", 0.1656, 0.8389, 0.0005], ["Si", 0.0034, 0.0063, 0.0006], ["Si", 0.161, 0.3354, 0.9969], ["Si", 0.3322, 0.6716, 0.9979], ["Si", 0.3337, 0.1694, 0.001], ["Si", 0.4955, 0.4991, 0.0013], ["Si", 0.6616, 0.8294, 0.9998], ["Si", 0.501, 0.0031, 0.0011], ["Si", 0.6625, 0.3338, 0.0009], ["Si", 0.83, 0.6674, 0.001], ["Si", 0.8313, 0.1711, 0.0006], ["C", 0.1663, 0.6717, 0.0131], ["C", 0.3326, 0.0017, 0.014], ["C", 0.1678, 0.1722, 0.0136], ["C", 0.3293, 0.5024, 0.0121], ["C", 0.4993, 0.8345, 0.0136], ["C", 0.4977, 0.3345, 0.0147], ["C", 0.664, 0.6664, 0.0145], ["C", 0.8311, 0.0002, 0.012], ["C", 0.665, 0.1691, 0.0145], ["C", 0.832, 0.5014, 0.0132], ["C", 0.998, 0.8354, 0.0135], ["C", 0.9985, 0.3362, 0.0142], ["Si", 0.167, 0.6675, 0.0544], ["Si", 0.333, 1.0, 0.055], ["Si", 0.167, 0.1685, 0.0545], ["Si", 0.3319, 0.5003, 0.0538], ["Si", 0.4997, 0.833, 0.0545], ["Si", 0.4993, 0.3334, 0.0552], ["Si", 0.666, 0.6667, 0.0551], ["Si", 0.8329, 0.0, 0.0542], ["Si", 0.6666, 0.1673, 0.0551], ["Si", 0.8331, 0.4999, 0.0547], ["Si", 0.9998, 0.8337, 0.0548], ["Si", 0.0003, 0.334, 0.0546], ["C", 0.1667, 0.5, 0.0682], ["C", 0.3333, 0.8333, 0.0682], ["C", 0.1667, 1.0, 0.0682], ["C", 0.3333, 0.3333, 0.0682], ["C", 0.5, 0.6667, 0.0682], ["C", 0.5, 0.1667, 0.0682], ["C", 0.6667, 0.5, 0.0682], ["C", 0.8333, 0.8333, 0.0682], ["C", 0.6667, 1.0, 0.0682], ["C", 0.8333, 0.3333, 0.0682], ["C", 0.0, 0.6667, 0.0682], ["C", 0.0, 0.1667, 0.0682], ["Si", 0.1667, 0.5, 0.1093], ["Si", 0.3333, 0.8333, 0.1093], ["Si", 0.1667, 1.0, 0.1093], ["Si", 0.3333, 0.3333, 0.1093], ["Si", 0.5, 0.6667, 0.1093], ["Si", 0.5, 0.1667, 0.1093], ["Si", 0.6667, 0.5, 0.1093], ["Si", 0.8333, 0.8333, 0.1093], ["Si", 0.6667, 1.0, 0.1093], ["Si", 0.8333, 0.3333, 0.1093], ["Si", 0.0, 0.6667, 0.1093], ["Si", 0.0, 0.1667, 0.1093], ["C", 0.1667, 0.6667, 0.123], ["C", 0.3333, 0.0, 0.123], ["C", 0.1667, 0.1667, 0.123], ["C", 0.3333, 0.5, 0.123], ["C", 0.5, 0.8333, 0.123], ["C", 0.5, 0.3333, 0.123], ["C", 0.6667, 0.6667, 0.123], ["C", 0.8333, 0.0, 0.123], ["C", 0.6667, 0.1667, 0.123], ["C", 0.8333, 0.5, 0.123], ["C", 0.0, 0.8333, 0.123], ["C", 0.0, 0.3333, 0.123], ["Si", 0.1667, 0.6667, 0.164], ["Si", 0.3333, 0.0, 0.164], ["Si", 0.1667, 0.1667, 0.164], ["Si", 0.3333, 0.5, 0.164], ["Si", 0.5, 0.8333, 0.164], ["Si", 0.5, 0.3333, 0.164], ["Si", 0.6667, 0.6667, 0.164], ["Si", 0.8333, 0.0, 0.164], ["Si", 0.6667, 0.1667, 0.164], ["Si", 0.8333, 0.5, 0.164], ["Si", 0.0, 0.8333, 0.164], ["Si", 0.0, 0.3333, 0.164], ["C", 1.0, 0.5, 0.1775], ["C", 0.1667, 0.8333, 0.1775], ["C", 0.0, 0.0, 0.1775], ["C", 0.1667, 0.3333, 0.1775], ["C", 0.3333, 0.6667, 0.1775], ["C", 0.3333, 0.1667, 0.1775], ["C", 0.5, 0.5, 0.1775], ["C", 0.6667, 0.8333, 0.1775], ["C", 0.5, 1.0, 0.1775], ["C", 0.6667, 0.3333, 0.1775], ["C", 0.8333, 0.6667, 0.1775], ["C", 0.8333, 0.1667, 0.1775], ["Si", 1.0, 0.5, 0.2186], ["Si", 0.1667, 0.8333, 0.2186], ["Si", 0.0, 0.0, 0.2186], ["Si", 0.1667, 0.3333, 0.2186], ["Si", 0.3333, 0.6667, 0.2186], ["Si", 0.3333, 0.1667, 0.2186], ["Si", 0.5, 0.5, 0.2186], ["Si", 0.6667, 0.8333, 0.2186], ["Si", 0.5, 1.0, 0.2186], ["Si", 0.6667, 0.3333, 0.2186], ["Si", 0.8333, 0.6667, 0.2186], ["Si", 0.8333, 0.1667, 0.2186], ["C", 0.1667, 0.6667, 0.2323], ["C", 0.3333, 0.0, 0.2323], ["C", 0.1667, 0.1667, 0.2323], ["C", 0.3333, 0.5, 0.2323], ["C", 0.5, 0.8333, 0.2323], ["C", 0.5, 0.3333, 0.2323], ["C", 0.6667, 0.6667, 0.2323], ["C", 0.8333, 0.0, 0.2323], ["C", 0.6667, 0.1667, 0.2323], ["C", 0.8333, 0.5, 0.2323], ["C", 0.0, 0.8333, 0.2323], ["C", 0.0, 0.3333, 0.2323], ["H", 0.1667, 0.6667, 0.2555], ["H", 0.3333, 0.0, 0.2555], ["H", 0.1667, 0.1667, 0.2555], ["H", 0.3333, 0.5, 0.2555], ["H", 0.5, 0.8333, 0.2555], ["H", 0.5, 0.3333, 0.2555], ["H", 0.6667, 0.6667, 0.2555], ["H", 0.8333, 0.0, 0.2555], ["H", 0.6667, 0.1667, 0.2555], ["H", 0.8333, 0.5, 0.2555], ["H", 0.0, 0.8333, 0.2555], ["H", 0.0, 0.3333, 0.2555], ["O", 0.5975, 0.4675, 0.9181], ["Ti", 0.1615, 0.0177, 0.9406], ["O", 0.1147, 0.5138, 0.8174], ["N", 0.3628, 0.312, 0.6795], ["N", 0.5209, 0.5079, 0.6335], ["O", 0.0278, 0.6793, 0.744], ["O", 0.5195, 0.6671, 0.6769], ["O", 0.6409, 0.7995, 0.9638], ["N", 0.1634, 0.7149, 0.8563], ["O", 0.0212, 0.924, 0.9129], ["O", 0.9878, 0.7136, 0.6759], ["N", 0.838, 0.9632, 0.8748], ["Ti", 0.3215, 0.1857, 0.8737], ["Ti", 0.6592, 0.6446, 0.9459], ["Ti", 0.5275, 0.5416, 0.8119], ["N", 0.5131, 0.8659, 0.8636], ["O", 0.6489, 0.9531, 0.915], ["O", 0.642, 0.3281, 0.9657], ["Si", 0.8726, 0.8449, 0.8934], ["Si", 0.83, 0.0027, 0.6499], ["O", 0.107, 0.953, 0.7225], ["Ti", 0.4998, 0.8257, 0.6547], ["N", 0.4797, 0.9823, 0.6343], ["Ti", 0.7486, 0.2358, 0.6617], ["O", 0.1619, 0.8542, 0.9635], ["O", 0.3629, 0.0535, 0.8631], ["Ti", 0.8572, 0.7368, 0.8301], ["Ti", 0.5249, 0.3393, 0.6586], ["Si", 0.8851, 0.5689, 0.6551], ["N", 0.189, 0.7903, 0.7951], ["Ti", 0.4215, 0.0062, 0.7145], ["O", 0.217, 0.5914, 0.7626], ["Si", 0.8688, 0.1661, 0.802], ["O", 0.9818, 0.3596, 0.7267], ["O", 0.3367, 0.4402, 0.8078], ["O", 0.8284, 0.7381, 0.7206], ["O", 0.8268, 0.8666, 0.6737], ["O", 0.4765, 0.3782, 0.8654], ["O", 0.7834, 0.2579, 0.8071], ["Ti", 0.6729, 0.6701, 0.6581], ["O", 0.6553, 0.637, 0.8437], ["N", 0.3425, 0.1535, 0.6331], ["N", 0.9197, 0.5978, 0.8217], ["N", 0.7824, 0.081, 0.6789], ["Si", 0.1881, 0.7317, 0.7623], ["O", 0.8018, 0.7519, 0.7778], ["N", 0.8894, 0.4195, 0.6726], ["O", 0.6717, 0.3217, 0.6299], ["N", 0.2056, 0.3451, 0.6312], ["O", 0.899, 0.3321, 0.9087], ["Ti", 0.0338, 0.2377, 0.7413], ["Si", 0.975, 0.0557, 0.8496], ["O", 0.828, 0.1862, 0.9656], ["Ti", 0.493, 0.874, 0.9396], ["O", 0.0091, 0.5112, 0.9647], ["N", 0.599, 0.2421, 0.6849], ["Si", 0.6747, 0.9721, 0.8796], ["Ti", 0.8342, 0.6357, 0.7481], ["O", 0.0332, 0.0178, 0.9653], ["O", 0.9921, 0.5555, 0.629], ["O", 0.722, 0.1408, 0.8712], ["Ti", 0.6906, 0.0044, 0.7157], ["Ti", 0.9464, 0.9431, 0.7071], ["O", 0.0841, 0.1143, 0.6874], ["Ti", 0.7611, 0.4039, 0.8229], ["O", 0.8152, 0.6679, 0.965], ["Ti", 0.9797, 0.335, 0.9462], ["N", 0.9931, 0.0365, 0.6325], ["Si", 0.6144, 0.2777, 0.7219], ["Si", 0.3288, 0.9908, 0.646], ["O", 0.5108, 0.0092, 0.9658], ["Ti", 0.1786, 0.1799, 0.6506], ["Ti", 0.9843, 0.6107, 0.8753], ["O", 0.3117, 0.169, 0.914], ["O", 0.9391, 0.1664, 0.8332], ["Ti", 0.3534, 0.871, 0.8719], ["N", 0.293, 0.9671, 0.6828], ["O", 0.6249, 0.4363, 0.8053], ["O", 0.2209, 0.2809, 0.7379], ["O", 0.1938, 0.4282, 0.6836], ["N", 0.6735, 0.8525, 0.6327], ["N", 0.1342, 0.3307, 0.9605], ["N", 0.4312, 0.1821, 0.73], ["Ti", 0.3444, 0.498, 0.6572], ["O", 0.8198, 0.1496, 0.629], ["O", 0.562, 0.7059, 0.7934], ["Ti", 0.1892, 0.7174, 0.9395], ["O", 0.7139, 0.4356, 0.7369], ["O", 0.7138, 0.5269, 0.6716], ["O", 0.6455, 0.8527, 0.7437], ["O", 0.7702, 0.9954, 0.7915], ["N", 0.3353, 0.8498, 0.9156], ["O", 0.2953, 0.8591, 0.7387], ["Ti", 0.0596, 0.4689, 0.6946], ["Ti", 0.1842, 0.4524, 0.7898], ["N", 0.017, 0.2654, 0.7803], ["N", 0.3331, 0.6992, 0.961], ["O", 0.1383, 0.1416, 0.8627], ["O", 0.7194, 0.726, 0.9087], ["O", 0.603, 0.2249, 0.9112], ["N", 0.8918, 0.726, 0.8709], ["O", 0.8943, 0.0472, 0.7317], ["O", 0.1855, 0.8599, 0.6298], ["O", 0.04, 0.6313, 0.9119], ["O", 0.5038, 0.4957, 0.9656], ["Si", 0.6997, 0.8352, 0.7752], ["O", 0.6473, 0.1391, 0.7316], ["Ti", 0.5126, 0.2823, 0.9363], ["Ti", 0.2706, 0.1819, 0.7122], ["Ti", 0.6524, 0.5183, 0.8784], ["N", 0.3536, 0.6662, 0.6343], ["O", 0.9676, 0.9317, 0.8272], ["O", 0.1828, 0.6613, 0.6985], ["Ti", 0.1284, 0.7943, 0.7024], ["Si", 0.7494, 0.2762, 0.891], ["N", 0.7649, 0.4188, 0.8684], ["Si", 0.114, 0.6703, 0.8208], ["O", 0.3393, 0.1619, 0.9652], ["O", 0.8304, 0.6618, 0.6301], ["O", 0.5124, 0.9052, 0.6961]]}, "structure_after_r2scan": {"lattice_angstrom": [[9.228, 5.328, 0.0], [-9.228, 5.328, 0.0], [0.0, 0.0, 46.073]], "sites_fractional": [["Si", 0.9988, 0.5076, 0.5952], ["Si", 0.1684, 0.8344, 0.5943], ["Si", 0.9982, 0.0038, 0.5954], ["Si", 0.1734, 0.3346, 0.5946], ["Si", 0.3349, 0.6642, 0.5962], ["Si", 0.3356, 0.1627, 0.5948], ["Si", 0.5027, 0.4991, 0.5956], ["Si", 0.6668, 0.834, 0.5942], ["Si", 0.4985, 0.9952, 0.5957], ["Si", 0.668, 0.3294, 0.5938], ["Si", 0.8338, 0.6651, 0.594], ["Si", 0.8328, 0.1642, 0.5934], ["C", 0.1694, 0.6676, 0.5818], ["C", 0.3354, 0.9988, 0.5805], ["C", 0.1687, 0.1649, 0.5811], ["C", 0.3372, 0.5014, 0.581], ["C", 0.4995, 0.8313, 0.5813], ["C", 0.5008, 0.3315, 0.5817], ["C", 0.668, 0.6671, 0.5814], ["C", 0.8329, 0.9991, 0.58], ["C", 0.6654, 0.1628, 0.5809], ["C", 0.8311, 0.4983, 0.5802], ["C", 0.0003, 0.8345, 0.5821], ["C", 0.0019, 0.3365, 0.5831], ["Si", 0.1677, 0.6667, 0.5405], ["Si", 0.334, 0.9999, 0.54], ["Si", 0.1671, 0.1659, 0.5403], ["Si", 0.3343, 0.5007, 0.5403], ["Si", 0.4995, 0.8329, 0.5403], ["Si", 0.4997, 0.3329, 0.5404], ["Si", 0.6665, 0.6666, 0.5403], ["Si", 0.8331, 0.9994, 0.5397], ["Si", 0.6657, 0.1653, 0.5401], ["Si", 0.8327, 0.4995, 0.5398], ["Si", 0.0, 0.8339, 0.5406], ["Si", 0.0006, 0.3344, 0.5409], ["C", 0.1667, 0.5, 0.5266], ["C", 0.3333, 0.8333, 0.5266], ["C", 0.1667, 1.0, 0.5266], ["C", 0.3333, 0.3333, 0.5266], ["C", 0.5, 0.6667, 0.5266], ["C", 0.5, 0.1667, 0.5266], ["C", 0.6667, 0.5, 0.5266], ["C", 0.8333, 0.8333, 0.5266], ["C", 0.6667, 1.0, 0.5266], ["C", 0.8333, 0.3333, 0.5266], ["C", 0.0, 0.6667, 0.5266], ["C", 0.0, 0.1667, 0.5266], ["Si", 0.1667, 0.5, 0.4855], ["Si", 0.3333, 0.8333, 0.4855], ["Si", 0.1667, 1.0, 0.4855], ["Si", 0.3333, 0.3333, 0.4855], ["Si", 0.5, 0.6667, 0.4855], ["Si", 0.5, 0.1667, 0.4855], ["Si", 0.6667, 0.5, 0.4855], ["Si", 0.8333, 0.8333, 0.4855], ["Si", 0.6667, 1.0, 0.4855], ["Si", 0.8333, 0.3333, 0.4855], ["Si", 0.0, 0.6667, 0.4855], ["Si", 0.0, 0.1667, 0.4855], ["C", 0.1667, 0.6667, 0.4718], ["C", 0.3333, 0.0, 0.4718], ["C", 0.1667, 0.1667, 0.4718], ["C", 0.3333, 0.5, 0.4718], ["C", 0.5, 0.8333, 0.4718], ["C", 0.5, 0.3333, 0.4718], ["C", 0.6667, 0.6667, 0.4718], ["C", 0.8333, 0.0, 0.4718], ["C", 0.6667, 0.1667, 0.4718], ["C", 0.8333, 0.5, 0.4718], ["C", 0.0, 0.8333, 0.4718], ["C", 0.0, 0.3333, 0.4718], ["Si", 0.1667, 0.6667, 0.4308], ["Si", 0.3333, 0.0, 0.4308], ["Si", 0.1667, 0.1667, 0.4308], ["Si", 0.3333, 0.5, 0.4308], ["Si", 0.5, 0.8333, 0.4308], ["Si", 0.5, 0.3333, 0.4308], ["Si", 0.6667, 0.6667, 0.4308], ["Si", 0.8333, 0.0, 0.4308], ["Si", 0.6667, 0.1667, 0.4308], ["Si", 0.8333, 0.5, 0.4308], ["Si", 0.0, 0.8333, 0.4308], ["Si", 0.0, 0.3333, 0.4308], ["C", 1.0, 0.5, 0.4173], ["C", 0.1667, 0.8333, 0.4173], ["C", 0.0, 0.0, 0.4173], ["C", 0.1667, 0.3333, 0.4173], ["C", 0.3333, 0.6667, 0.4173], ["C", 0.3333, 0.1667, 0.4173], ["C", 0.5, 0.5, 0.4173], ["C", 0.6667, 0.8333, 0.4173], ["C", 0.5, 1.0, 0.4173], ["C", 0.6667, 0.3333, 0.4173], ["C", 0.8333, 0.6667, 0.4173], ["C", 0.8333, 0.1667, 0.4173], ["Si", 1.0, 0.5, 0.3762], ["Si", 0.1667, 0.8333, 0.3762], ["Si", 0.0, 0.0, 0.3762], ["Si", 0.1667, 0.3333, 0.3762], ["Si", 0.3333, 0.6667, 0.3762], ["Si", 0.3333, 0.1667, 0.3762], ["Si", 0.5, 0.5, 0.3762], ["Si", 0.6667, 0.8333, 0.3762], ["Si", 0.5, 1.0, 0.3762], ["Si", 0.6667, 0.3333, 0.3762], ["Si", 0.8333, 0.6667, 0.3762], ["Si", 0.8333, 0.1667, 0.3762], ["C", 0.1667, 0.6667, 0.3625], ["C", 0.3333, 0.0, 0.3625], ["C", 0.1667, 0.1667, 0.3625], ["C", 0.3333, 0.5, 0.3625], ["C", 0.5, 0.8333, 0.3625], ["C", 0.5, 0.3333, 0.3625], ["C", 0.6667, 0.6667, 0.3625], ["C", 0.8333, 0.0, 0.3625], ["C", 0.6667, 0.1667, 0.3625], ["C", 0.8333, 0.5, 0.3625], ["C", 0.0, 0.8333, 0.3625], ["C", 0.0, 0.3333, 0.3625], ["H", 0.1667, 0.6667, 0.3393], ["H", 0.3333, 0.0, 0.3393], ["H", 0.1667, 0.1667, 0.3393], ["H", 0.3333, 0.5, 0.3393], ["H", 0.5, 0.8333, 0.3393], ["H", 0.5, 0.3333, 0.3393], ["H", 0.6667, 0.6667, 0.3393], ["H", 0.8333, 0.0, 0.3393], ["H", 0.6667, 0.1667, 0.3393], ["H", 0.8333, 0.5, 0.3393], ["H", 0.0, 0.8333, 0.3393], ["H", 0.0, 0.3333, 0.3393], ["Si", 0.0001, 0.5007, 0.0007], ["Si", 0.1662, 0.8362, 0.0009], ["Si", 0.0033, 0.0038, 0.0], ["Si", 0.161, 0.3336, 0.9968], ["Si", 0.3333, 0.669, 0.9986], ["Si", 0.3338, 0.1671, 0.0006], ["Si", 0.4949, 0.4963, 0.001], ["Si", 0.662, 0.8271, 0.0001], ["Si", 0.5018, 0.001, 0.001], ["Si", 0.6622, 0.3313, 0.0007], ["Si", 0.8308, 0.6652, 0.0013], ["Si", 0.8318, 0.1704, 0.9999], ["C", 0.1663, 0.6692, 0.0133], ["C", 0.3334, 0.0001, 0.0138], ["C", 0.1676, 0.17, 0.0131], ["C", 0.3294, 0.4998, 0.0123], ["C", 0.5, 0.8333, 0.0139], ["C", 0.4976, 0.3324, 0.0145], ["C", 0.6642, 0.664, 0.0145], ["C", 0.8318, 0.9994, 0.0115], ["C", 0.6656, 0.1675, 0.0143], ["C", 0.8317, 0.499, 0.0133], ["C", 0.9985, 0.8339, 0.0135], ["C", 0.9986, 0.334, 0.0142], ["Si", 0.1669, 0.6671, 0.0545], ["Si", 0.3334, 0.9999, 0.0548], ["Si", 0.1671, 0.1682, 0.0542], ["Si", 0.3319, 0.4996, 0.0539], ["Si", 0.4999, 0.8329, 0.0546], ["Si", 0.4992, 0.3329, 0.055], ["Si", 0.6659, 0.6661, 0.055], ["Si", 0.833, 1.0, 0.054], ["Si", 0.6667, 0.167, 0.0549], ["Si", 0.8328, 0.4993, 0.0546], ["Si", 0.9998, 0.8334, 0.0547], ["Si", 0.0001, 0.3334, 0.0546], ["C", 0.1667, 0.5, 0.0682], ["C", 0.3333, 0.8333, 0.0682], ["C", 0.1667, 1.0, 0.0682], ["C", 0.3333, 0.3333, 0.0682], ["C", 0.5, 0.6667, 0.0682], ["C", 0.5, 0.1667, 0.0682], ["C", 0.6667, 0.5, 0.0682], ["C", 0.8333, 0.8333, 0.0682], ["C", 0.6667, 1.0, 0.0682], ["C", 0.8333, 0.3333, 0.0682], ["C", 0.0, 0.6667, 0.0682], ["C", 0.0, 0.1667, 0.0682], ["Si", 0.1667, 0.5, 0.1093], ["Si", 0.3333, 0.8333, 0.1093], ["Si", 0.1667, 1.0, 0.1093], ["Si", 0.3333, 0.3333, 0.1093], ["Si", 0.5, 0.6667, 0.1093], ["Si", 0.5, 0.1667, 0.1093], ["Si", 0.6667, 0.5, 0.1093], ["Si", 0.8333, 0.8333, 0.1093], ["Si", 0.6667, 1.0, 0.1093], ["Si", 0.8333, 0.3333, 0.1093], ["Si", 0.0, 0.6667, 0.1093], ["Si", 0.0, 0.1667, 0.1093], ["C", 0.1667, 0.6667, 0.123], ["C", 0.3333, 0.0, 0.123], ["C", 0.1667, 0.1667, 0.123], ["C", 0.3333, 0.5, 0.123], ["C", 0.5, 0.8333, 0.123], ["C", 0.5, 0.3333, 0.123], ["C", 0.6667, 0.6667, 0.123], ["C", 0.8333, 0.0, 0.123], ["C", 0.6667, 0.1667, 0.123], ["C", 0.8333, 0.5, 0.123], ["C", 0.0, 0.8333, 0.123], ["C", 0.0, 0.3333, 0.123], ["Si", 0.1667, 0.6667, 0.164], ["Si", 0.3333, 0.0, 0.164], ["Si", 0.1667, 0.1667, 0.164], ["Si", 0.3333, 0.5, 0.164], ["Si", 0.5, 0.8333, 0.164], ["Si", 0.5, 0.3333, 0.164], ["Si", 0.6667, 0.6667, 0.164], ["Si", 0.8333, 0.0, 0.164], ["Si", 0.6667, 0.1667, 0.164], ["Si", 0.8333, 0.5, 0.164], ["Si", 0.0, 0.8333, 0.164], ["Si", 0.0, 0.3333, 0.164], ["C", 1.0, 0.5, 0.1775], ["C", 0.1667, 0.8333, 0.1775], ["C", 0.0, 0.0, 0.1775], ["C", 0.1667, 0.3333, 0.1775], ["C", 0.3333, 0.6667, 0.1775], ["C", 0.3333, 0.1667, 0.1775], ["C", 0.5, 0.5, 0.1775], ["C", 0.6667, 0.8333, 0.1775], ["C", 0.5, 1.0, 0.1775], ["C", 0.6667, 0.3333, 0.1775], ["C", 0.8333, 0.6667, 0.1775], ["C", 0.8333, 0.1667, 0.1775], ["Si", 1.0, 0.5, 0.2186], ["Si", 0.1667, 0.8333, 0.2186], ["Si", 0.0, 0.0, 0.2186], ["Si", 0.1667, 0.3333, 0.2186], ["Si", 0.3333, 0.6667, 0.2186], ["Si", 0.3333, 0.1667, 0.2186], ["Si", 0.5, 0.5, 0.2186], ["Si", 0.6667, 0.8333, 0.2186], ["Si", 0.5, 1.0, 0.2186], ["Si", 0.6667, 0.3333, 0.2186], ["Si", 0.8333, 0.6667, 0.2186], ["Si", 0.8333, 0.1667, 0.2186], ["C", 0.1667, 0.6667, 0.2323], ["C", 0.3333, 0.0, 0.2323], ["C", 0.1667, 0.1667, 0.2323], ["C", 0.3333, 0.5, 0.2323], ["C", 0.5, 0.8333, 0.2323], ["C", 0.5, 0.3333, 0.2323], ["C", 0.6667, 0.6667, 0.2323], ["C", 0.8333, 0.0, 0.2323], ["C", 0.6667, 0.1667, 0.2323], ["C", 0.8333, 0.5, 0.2323], ["C", 0.0, 0.8333, 0.2323], ["C", 0.0, 0.3333, 0.2323], ["H", 0.1667, 0.6667, 0.2555], ["H", 0.3333, 0.0, 0.2555], ["H", 0.1667, 0.1667, 0.2555], ["H", 0.3333, 0.5, 0.2555], ["H", 0.5, 0.8333, 0.2555], ["H", 0.5, 0.3333, 0.2555], ["H", 0.6667, 0.6667, 0.2555], ["H", 0.8333, 0.0, 0.2555], ["H", 0.6667, 0.1667, 0.2555], ["H", 0.8333, 0.5, 0.2555], ["H", 0.0, 0.8333, 0.2555], ["H", 0.0, 0.3333, 0.2555], ["O", 0.5932, 0.4448, 0.9164], ["Ti", 0.1613, 0.0048, 0.941], ["O", 0.1413, 0.4876, 0.8171], ["N", 0.3661, 0.3087, 0.6799], ["N", 0.5165, 0.5009, 0.6331], ["O", 0.0153, 0.6549, 0.7468], ["O", 0.5154, 0.6582, 0.6764], ["O", 0.6398, 0.7935, 0.9644], ["N", 0.1584, 0.6647, 0.8589], ["O", 0.0247, 0.8987, 0.9132], ["O", 0.9856, 0.7048, 0.6757], ["N", 0.8378, 0.9289, 0.8745], ["Ti", 0.3128, 0.1372, 0.873], ["Ti", 0.6594, 0.6361, 0.9467], ["Ti", 0.5587, 0.5438, 0.8036], ["N", 0.5135, 0.8291, 0.8658], ["O", 0.6561, 0.9374, 0.9159], ["O", 0.642, 0.3237, 0.9653], ["Si", 0.8729, 0.8138, 0.8947], ["Si", 0.8267, 0.9938, 0.6496], ["O", 0.0989, 0.9242, 0.7233], ["Ti", 0.4978, 0.8193, 0.6545], ["N", 0.4786, 0.9766, 0.634], ["Ti", 0.7449, 0.2265, 0.6608], ["O", 0.1657, 0.8491, 0.9638], ["O", 0.3587, 0.0073, 0.8628], ["Ti", 0.8625, 0.696, 0.8345], ["Ti", 0.5244, 0.3324, 0.6579], ["Si", 0.8825, 0.5605, 0.6549], ["N", 0.1905, 0.7563, 0.7972], ["Ti", 0.412, 0.9809, 0.7159], ["O", 0.208, 0.5638, 0.7608], ["Si", 0.8812, 0.1453, 0.8012], ["O", 0.9683, 0.3259, 0.726], ["O", 0.3722, 0.4258, 0.7977], ["O", 0.8214, 0.718, 0.7211], ["O", 0.8226, 0.8564, 0.6731], ["O", 0.4592, 0.3252, 0.8642], ["O", 0.7923, 0.2327, 0.8056], ["Ti", 0.6689, 0.6604, 0.6574], ["O", 0.6529, 0.5913, 0.8415], ["N", 0.3384, 0.1457, 0.6335], ["N", 0.9284, 0.5631, 0.8234], ["N", 0.7798, 0.0723, 0.6784], ["Si", 0.1785, 0.7038, 0.7634], ["O", 0.7471, 0.6938, 0.7767], ["N", 0.8848, 0.4098, 0.6725], ["O", 0.6708, 0.3173, 0.6295], ["N", 0.2075, 0.3398, 0.6308], ["O", 0.9067, 0.3375, 0.9036], ["Ti", 0.0309, 0.2122, 0.7405], ["Si", 0.9697, 0.0161, 0.8485], ["O", 0.8326, 0.1912, 0.9647], ["Ti", 0.5028, 0.8661, 0.941], ["O", 0.0094, 0.5063, 0.965], ["N", 0.594, 0.2322, 0.6831], ["Si", 0.6779, 0.9417, 0.8806], ["Ti", 0.8197, 0.6049, 0.7477], ["O", 0.0313, 0.0107, 0.9646], ["O", 0.9884, 0.5467, 0.629], ["O", 0.7262, 0.1099, 0.8714], ["Ti", 0.6877, 0.9889, 0.7149], ["Ti", 0.9424, 0.9163, 0.7066], ["O", 0.0918, 0.0929, 0.6871], ["Ti", 0.7635, 0.3756, 0.8205], ["O", 0.8179, 0.6637, 0.9653], ["Ti", 0.9833, 0.3372, 0.9448], ["N", 0.9909, 0.032, 0.6324], ["Si", 0.6052, 0.2561, 0.7204], ["Si", 0.3265, 0.9818, 0.6463], ["O", 0.5144, 0.0057, 0.9655], ["Ti", 0.1749, 0.1733, 0.6503], ["Ti", 0.9805, 0.5607, 0.8786], ["O", 0.3138, 0.138, 0.9135], ["O", 0.9434, 0.1338, 0.8324], ["Ti", 0.351, 0.8297, 0.873], ["N", 0.2906, 0.9478, 0.6831], ["O", 0.6493, 0.4215, 0.7997], ["O", 0.2217, 0.272, 0.7361], ["O", 0.184, 0.407, 0.6819], ["N", 0.6719, 0.8452, 0.6323], ["N", 0.1325, 0.3305, 0.96], ["N", 0.4253, 0.1589, 0.7295], ["Ti", 0.3424, 0.4938, 0.6571], ["O", 0.8171, 0.1418, 0.6288], ["O", 0.5505, 0.7119, 0.7968], ["Ti", 0.1978, 0.7128, 0.9404], ["O", 0.7077, 0.4136, 0.7349], ["O", 0.7112, 0.519, 0.6712], ["O", 0.6345, 0.8372, 0.7433], ["O", 0.7827, 0.9783, 0.7892], ["N", 0.3445, 0.8368, 0.916], ["O", 0.2838, 0.8332, 0.7394], ["Ti", 0.0501, 0.445, 0.6949], ["Ti", 0.2025, 0.4324, 0.787], ["N", 0.0296, 0.2444, 0.7798], ["N", 0.3383, 0.6932, 0.9616], ["O", 0.1332, 0.0961, 0.8616], ["O", 0.7194, 0.7181, 0.9114], ["O", 0.6085, 0.2016, 0.9116], ["N", 0.8827, 0.6805, 0.8745], ["O", 0.8892, 0.0233, 0.7296], ["O", 0.1837, 0.8538, 0.6297], ["O", 0.0475, 0.6155, 0.9138], ["O", 0.4994, 0.4906, 0.9653], ["Si", 0.6826, 0.8168, 0.7752], ["O", 0.6403, 0.1207, 0.7303], ["Ti", 0.5154, 0.2642, 0.9353], ["Ti", 0.2741, 0.1763, 0.7106], ["Ti", 0.6328, 0.4676, 0.8755], ["N", 0.351, 0.6601, 0.6342], ["O", 0.957, 0.8878, 0.8266], ["O", 0.1686, 0.6353, 0.7], ["Ti", 0.1245, 0.7772, 0.7026], ["Si", 0.7452, 0.248, 0.8889], ["N", 0.7456, 0.377, 0.8653], ["Si", 0.1197, 0.6315, 0.8224], ["O", 0.3382, 0.1581, 0.9647], ["O", 0.828, 0.6553, 0.63], ["O", 0.5084, 0.8892, 0.6958]]}, "definitions": "The barrier for holes is the channel's valence edge less the insulator's, and that for electrons is the insulator's conduction edge less the channel's. By our own rule, the glass's valence edge passes over one filled level for every 20 anions, which in oxides usually puts it 0.2 to 0.7 eV under the highest, and with nitrogen can put it further. Its conduction edge passes over up to as many empty levels that are spread over fewer than ten atoms.", "run_times": ["r²SCAN and HSE06 on the channel's crystal (8 atoms): 8 s on 16 vCPUs (Intel Xeon).", "melt, quench and vibrations of the glass with PET-MAD, 6 runs (110 atoms): 1,357 to 1,511 s each on 4 vCPUs (Intel Xeon).", "r²SCAN relaxation of the glass in the DFT code, 6 runs (110 atoms): 198 to 431 s each on 16 vCPUs (AMD EPYC, Intel Xeon).", "levels of the glass in the DFT code, once with HSE06 and twice with dielectric-dependent PBE0, 6 runs (110 atoms): 346 to 658 s each on 16 vCPUs (AMD EPYC, Intel Xeon).", "melt and quench of the insulator on the channel with PET-MAD, 10 runs (288 atoms): 726 to 2,466 s each on 16 vCPUs (AMD EPYC, Intel Xeon).", "r²SCAN relaxation of the stack in the DFT code, 10 runs (384 atoms): 196 to 513 s each on 16 vCPUs (AMD EPYC, Intel Xeon)."]}